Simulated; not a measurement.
{"formula": "Eu3AsBr3", "space_group": "Pm-3m", "property": "magnetic ground state among collinear orders", "method": {"name": "r²SCAN+rVV10", "program": "dft", "known_error": "On compounds whose moments are Eu's in our tests, it told rightly whether a magnet has a net moment or is an antiferromagnet in 40 of 65, gave a net moment to 25 of the 51 antiferromagnets, and gave moments to all 6 that have no magnetic order. Its competing phases and elements may have used any of our builds. Put on one zero, their energies agreed within 0.13 meV per atom in nine of ten, but about one magnetic run in fifty ended in another state."}, "notes": ["The moments are spins alone, and a site's is that within a sphere whose radius is about 0.4 of its atom's shortest bond.", "The polarisation is averaged over about 0.1 eV.", "r²SCAN can make the volume of a compound of divalent Eu 5% too small."], "caution": "Some of these results are doubtful; see the notes after them.", "values": {"magnetic_order": "ferromagnetic", "kind_of_order_is_decided_in_this_method": true, "net_moment_μB_per_formula_unit": 21.0, "magnetisation_T": 1.09, "site_moments_μB": {"Eu": 6.86, "As": -0.13}, "spin_polarisation_at_fermi_level_percent": 100, "whole_band_gap_of_the_insulating_spin_eV": 1.61, "list_of_orders": [{"order": "parallel spins", "energy_meV_per_magnetic_atom": 0}, {"order": "spins opposed in 1/4 of the Eu–Eu pairs at 4.30 Å and half at 6.08 Å", "energy_meV_per_magnetic_atom": 10.7}, {"order": "spins opposed in half of the Eu–Eu pairs at 4.30 Å and all at 6.08 Å", "energy_meV_per_magnetic_atom": 16.5}, {"order": "spins opposed in 2/3 of the Eu–Eu pairs at 4.30 Å and none at 6.08 Å", "energy_meV_per_magnetic_atom": 17.9}]}, "structure": {"cell": {"a": 6.079}, "sites": [["Eu", "3c", 0, 0.5, 0.5], ["As", "1b", 0.5, 0.5, 0.5], ["Br", "3d", 0.5, 0, 0]], "relaxed_in": "r²SCAN+rVV10", "starting_structure": "a calculated one, made by putting other elements into a structure from the Materials Project or the Crystallography Open Database and relaxing it with the learned potential PET-OMat"}, "ground_state": {"method": "r²SCAN+rVV10", "program": "dft", "energy_above_hull_meV_per_atom": 4}, "notes_on_the_results": {"notes": ["By their coarse meshes of k-points, the list's energies can be several meV off.", "The pairs that Br bridges at over 140° are Eu–Br–Eu at 6.08 Å (180°).", "This is the lowest state found from five collinear starts. The list's distances and energies, per Eu, are from rougher runs with fewer k-points, on the structure relaxed from parallel spins. With the full k-points, and relaxed only where that promised a gain, the best other state of short period (spins opposed in half of the pairs at 4.30 Å and all at 6.08 Å) lies 16.3 meV per Eu higher. An order that turns over less often, as with two layers up and two down, or unevenly, as with one spin in four, lies closer to parallel spins, at +10.3 meV per Eu with the full k-points, but isn't counted as the best other state. The list leaves out further states, from +20 up.", "It is a half-metal, with its gap in the minority spin. r²SCAN puts europium's filled 4f states too high, which often closes a gap, and then makes its magnetic order and spin polarisation unreliable. In that functional the crystal's electrons nearly fill whole bands, so the real one may well be a semiconductor.", "r²SCAN+rVV10 can choose the wrong magnetic order in a metal."]}}